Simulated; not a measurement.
{"formula": "AgCu2F6", "space_group": "C2/m", "property": "magnetic ground state among collinear orders", "method": {"name": "r²SCAN", "program": "dft", "known_error": "On oxides and halides that come out as metals without a U in our tests, it told rightly whether a magnet has a net moment or is an antiferromagnet in 25 of 44, and gave moments to 32 of 38 that have no magnetic order. Its competing phases and elements may have used one too. Put on one zero, their energies agreed within 0.13 meV per atom in nine of ten, but about one magnetic run in fifty ended in another state."}, "notes": ["The moments are spins alone, and a site's is that within a sphere whose radius is about 0.4 of its atom's shortest bond.", "A label such as F1 counts that element's sites, in the structure's order.", "Without a U, r²SCAN can turn an insulating oxide or halide with moments into a metal.", "r²SCAN can give a metal moments that are too large, or that the real one lacks, and can choose the wrong order."], "caution": "Some of these results are doubtful; see the notes after them.", "structure": {"cell": {"a": 5.452, "b": 8.634, "c": 4.875, "beta": 90.06}, "sites": [["Ag", "2a", 0, 0, 0], ["Cu", "4h", 0, 0.3314, 0.5], ["F", "4i", 0.3747, 0, 0.7178], ["F", "8j", 0.165, 0.1788, 0.2842]], "relaxed_in": "r²SCAN", "starting_structure": "a calculated one from the Alexandria database"}, "values": {"magnetic_order": "ferromagnetic", "kind_of_order_is_decided_in_this_method": true, "net_moment_μB_per_formula_unit": 3.0, "magnetisation_T": 0.3, "site_moments_μB": {"Ag": 0.33, "Cu": 0.91, "F1": 0.14, "F2": 0.14}, "spin_polarisation_at_fermi_level_percent": -100, "whole_band_gap_of_the_insulating_spin_eV": 3.8, "list_of_orders_from_another_structure_or_filling": [{"order": "parallel spins", "energy_meV_per_magnetic_atom": 0}, {"order": "spins opposed in none of the Cu–Cu pairs at 2.91 Å, none at 3.07 Å, half of the Ag–Cu pairs at 3.76 Å and all of the Ag–Ag pairs at 4.87 Å (0.2 μB on Ag)", "energy_meV_per_magnetic_atom": 23}, {"order": "spins opposed in none of the Cu–Cu pairs at 2.91 Å, all at 3.07 Å, all of the Ag–Cu pairs at 3.76 Å and none of the Ag–Ag pairs at 4.87 Å", "energy_meV_per_magnetic_atom": 29}, {"order": "spins opposed in all of the Cu–Cu pairs at 2.91 Å, all at 3.07 Å, half of the Ag–Cu pairs at 3.76 Å and all of the Ag–Ag pairs at 4.87 Å (0.2 μB on Ag)", "energy_meV_per_magnetic_atom": 49}]}, "ground_state": {"method": "r²SCAN", "program": "dft", "energy_above_hull_meV_per_atom": 15}, "notes_on_the_results": {"notes": ["By their coarse meshes of k-points, the list's energies can be several meV off.", "The runs in the list of orders had another structure, spin state or filling of the orbitals than the ground state, so their energies don't measure the coupling of its spins.", "The polarisation is averaged over about 0.1 eV, and is negative since it favours the minority spin.", "The crystal's relaxation began in space group P-31m with 9 atoms in the primitive cell, and didn't keep that symmetry.", "This is the lowest state found from 21 collinear starts. The list's distances and energies, per Cu, are from rougher runs with fewer k-points, on one structure close to the final one. With the two compared states relaxed and with the full k-points, the best other state lies 13.8 meV per Cu higher. The list leaves out further states, from +58 up.", "The starting structure's symmetry leaves electrons in a partly filled degenerate level, so strains that split it were tried too, and led to this state.", "Parallel spins gain 46 meV per Cu on leaving the crystal's symmetry, under which the electrons share a degenerate level's orbitals equally. That comes from filling some of those orbitals rather than others, together with the distortion, and mostly from the filling if the atoms hardly move.", "It is a half-metal, with its gap in the majority spin."]}}